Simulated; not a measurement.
{"formula": "SrV2As2", "space_group": "I4/mmm", "property": "magnetic ground state among collinear orders", "method": {"name": "r²SCAN", "program": "dft", "known_error": "On metals of V to Ni other than oxides and halides in our tests, it told rightly whether a magnet has a net moment or is an antiferromagnet in 82 of 96, made strong magnets' net moments 14% too large on average, and gave moments to 13 of 22 that have no magnetic order. Its competing phases and elements may have used any of our builds. Put on one zero, their energies agreed within 0.13 meV per atom in nine of ten, but about one magnetic run in fifty ended in another state."}, "notes": ["The moments are spins alone, and a site's is that within a sphere whose radius is about 0.4 of its atom's shortest bond.", "Plain r²SCAN's moments in the antiferromagnetic metals that we tested were about right where the measured ones are large, but 1 to 2 μB too high where those are about 2 μB or less. Plain r²SCAN also gives moments, small or large, to many metals that have no magnetic order."], "caution": "Some of these results are doubtful; see the notes after them.", "values": {"magnetic_order": "antiferromagnetic", "kind_of_order_is_decided_in_this_method": true, "net_moment_μB_per_formula_unit": 0.0, "site_moments_μB": {"V": [1.47, -1.47]}, "list_of_orders": [{"order": "the ground state's order (spins opposed in all of the V–V pairs at 2.78 Å and none at 6.66 Å)", "energy_meV_per_magnetic_atom": -119}, {"order": "spins opposed in all of the V–V pairs at 2.78 Å and all at 6.66 Å", "energy_meV_per_magnetic_atom": -112}, {"order": "spins opposed in half of the V–V pairs at 2.78 Å and none at 6.66 Å (1.2 μB on V)", "energy_meV_per_magnetic_atom": -85}, {"order": "spins opposed in half of the V–V pairs at 2.78 Å and half at 6.66 Å (1.0 μB on V)", "energy_meV_per_magnetic_atom": -40}, {"order": "parallel spins (0.7 μB on V)", "energy_meV_per_magnetic_atom": 0}]}, "structure": {"cell": {"a": 3.933, "c": 13.322}, "sites": [["Sr", "2a", 0, 0, 0], ["V", "4d", 0, 0.5, 0.25], ["As", "4e", 0, 0, 0.368]], "relaxed_in": "r²SCAN", "starting_structure": "a calculated one from the Alexandria database"}, "ground_state": {"method": "r²SCAN", "program": "dft", "energy_above_hull_meV_per_atom": 21}, "notes_on_the_results": {"notes": ["By their coarse meshes of k-points, the list's energies can be several meV off.", "Spins are opposed in all of the V–V pairs at 2.78 Å and in none at 3.93 Å. The spins form alternating (100) layers, 2.0 Å apart. Only some starts reach its moments, and DFT often gives such a metal moments that the real one lacks, so this one's may not be real.", "This is the lowest state found from 17 collinear starts. The list's distances and energies, per V, are from rougher runs with fewer k-points, on one structure close to the final one. With the two compared states relaxed and with the full k-points, this state lies 78 meV per V below the state without moments. The list leaves out further states, from −27 up."]}}